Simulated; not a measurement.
{"material": "amorphous SiO₂/largely crystalline HfO₂ with an oxide layer of 50% Al and 50% Sc", "family": "dipole layers between amorphous silica and largely crystalline hafnia", "design": {"dopant": "Sc", "codopant": "Al", "share": 50}, "added_cations_1e14_per_cm2": {"Al": 3.63, "Sc": 3.63}, "method": "Learned potentials made this structure. NEP89 quenched the two films, and PET-MAD relaxed them, and then, with every mass set to 25 u, melted the middle of the stack at 5000 K, held it at 3200 K for 4.5 ps, cooled it to 1400 K in 9 ps and then to 100 K, and relaxed it. r²SCAN at 500 eV (PAW, Γ point, dipole correction) then relaxed it for up to 12 steps, towards 0.12 eV/Å. Atoms tagged 0 stayed where the potentials put them, and those tagged 2 moved as one body. The undoped stacks' and crystalline oxides' values were calculated beforehand in the DFT code, with the same PAW files. A threshold shift is the vacuum step of a blank, which is the same stack with a layer of HfO₂, less this stack's.", "check_against_measurements": "This method missed its check: for six elements, differences between mean shifts were 0.32 V off, where 0.25 was allowed and predicting no change gives 0.44. That supports a large change's direction, and not its size. The other quantities are unchecked. Measured with Al alone, in other stacks: +40 mV for each 10¹⁴/cm² (Suarez-Segovia et al., IEEE Electron Device Letters), and +0.12 V for 0.56 nm of its oxide (Zheng et al., IEEE Transactions on Electron Devices, 2022). Measured with Sc alone, in other stacks: −0.05 V for a whole film of its oxide, with fixed charge taken out (Adachi et al., ECS Transactions 11(4), 157, 2007).", "limits": "There is no silicon channel, gate metal or fixed charge, and the layer was put at the interface by hand. The potentials have no explicit long-range electrostatics. PET-MAD's energies favour large dipoles more than r²SCAN's do, so it probably exaggerates differences between layers. The slab's free faces can set its gap. The melt's height is fixed by an assumed volume for each oxide, which the added thickness mostly repeats.", "note": "This is one small glass. Its step scatters from glass to glass by 0.6 to 1.2 V, depending on the layer, so only the mean of many is a prediction. A state's shares are as the DFT code divides it among the atoms, and another division would give other shares.", "zero_of_the_shifts": "The blank only adds HfO₂ to HfO₂, which should shift nothing, yet its vacuum step lies 0.26 ± 0.05 V from that of the stack with no layer, for an unknown cause. So the zero of these shifts is unsure by about that much, and those from the blank were mostly more negative than the measured ones. This layer's mean shift is negative from the blank and positive from the stack with no layer, so the calculation doesn't show which way it moves a threshold.", "threshold_shift_of_all_cells_V": {"mean": -0.108, "standard_error": 0.071, "cells": 127, "mean_from_the_stack_with_no_layer": 0.156}, "r2SCAN": {"vacuum_step_hafnia_less_silica_eV": -2.143, "slab_gap_eV": 4.023, "highest_filled_state_shares": {"O": 0.94, "Si": 0.02, "Hf": 0.01, "Al": 0.01, "Sc": 0.02}, "lowest_empty_state_shares": {"O": 0.42, "Si": 0.0, "Hf": 0.58, "Al": 0.0, "Sc": 0.0}, "threshold_shift_V": 0.199, "largest_force_left_eV_per_angstrom": 0.096, "dopants": {"Al": {"effective_coordination_number": 4.22, "oxygen_bond_angstrom": 1.797, "share_of_its_oxygens_on_Si": 0.5, "share_of_its_oxygens_on_Hf": 0.56}, "Sc": {"effective_coordination_number": 4.58, "oxygen_bond_angstrom": 2.081, "share_of_its_oxygens_on_Si": 0.52, "share_of_its_oxygens_on_Hf": 0.62}}, "Si_O_Si_bridges": 39, "oxygens_on_one_Si": 18, "O_O_bonds": 0}, "structure_from_the_learned_potentials": {"cell_angstrom": [10.5, 10.5, 29.0], "elements": "O O O O O Si Si O Si Si Si Si O O O O O O Si O O O Si O Si Si O Si Si O O O O O O Si O O O O Si O O O O Si Si Si O O O Si Si Si O O O O O O O Si O O O Si O O Si Si O O Hf Hf O Hf Hf O Hf O O O O O Hf O O O O Hf O O Hf Hf Hf Hf Hf O Hf O O Hf Hf O O O O O O O O Hf O O Hf O Hf O O O O O Hf O O Hf O O O O O Hf O O O O Hf O Hf O O O Hf O O O O Al O Sc O O Sc O Sc O O Al Al Al Sc O O O", "tags": "11100010101011010011110001001100010111001110101101010011110111000111000021212112221112111112212111112221211122222222222121111112212221112112122211111111111111111111", "positions_angstrom": [[6.862, 0.59, 9.664], [1.068, 7.933, 9.803], [7.753, 6.905, 12.528], [3.056, 2.138, 5.565], [9.836, 2.84, 7.858], [6.588, 8.017, 8.814], [8.749, 5.661, 12.1], [6.633, 6.939, 7.61], [2.645, 8.232, 9.53], [5.746, 5.693, 7.122], [5.456, 5.127, 14.115], [9.728, 3.36, 6.303], [4.515, 8.809, 15.602], [2.85, 1.996, 12.933], [7.892, 8.933, 8.66], [0.75, 10.379, 12.034], [4.562, 0.267, 6.732], [6.863, 2.815, 7.798], [6.264, 7.102, 11.942], [9.966, 2.121, 12.426], [7.178, 1.732, 12.036], [6.374, 7.322, 10.313], [1.737, 2.535, 6.398], [1.404, 1.349, 7.475], [3.181, 6.99, 6.978], [0.505, 6.444, 10.192], [0.522, 5.616, 8.807], [4.098, 9.515, 7.599], [9.304, 2.258, 16.758], [3.208, 9.84, 13.033], [2.936, 9.624, 8.75], [5.341, 8.984, 8.488], [10.031, 4.957, 6.428], [9.042, 10.484, 10.804], [1.696, 6.51, 6.577], [10.285, 0.918, 11.295], [3.448, 8.284, 10.9], [8.363, 0.964, 16.478], [3.284, 7.019, 8.612], [5.412, 4.876, 8.484], [3.95, 0.829, 12.91], [0.467, 1.646, 10.004], [5.474, 5.809, 12.648], [1.871, 3.975, 7.167], [4.33, 5.651, 15.259], [6.883, 3.196, 6.203], [1.593, 6.373, 12.984], [5.458, 10.053, 15.35], [3.531, 8.483, 6.476], [1.815, 4.972, 13.841], [0.426, 2.668, 5.443], [3.772, 8.41, 12.454], [5.512, 3.273, 8.598], [0.095, 1.511, 8.43], [9.548, 6.356, 10.851], [8.007, 4.318, 11.626], [1.462, 5.922, 11.423], [9.53, 5.088, 13.428], [6.562, 4.777, 6.073], [4.843, 0.756, 11.566], [6.948, 9.672, 14.917], [8.291, 10.357, 9.358], [9.449, 0.382, 8.332], [4.343, 6.039, 6.398], [8.344, 2.953, 5.595], [6.15, 1.463, 10.865], [5.556, 2.785, 10.119], [5.389, 8.335, 12.572], [0.892, 5.282, 7.268], [4.426, 1.811, 6.356], [4.299, 2.592, 7.779], [5.72, 2.302, 5.508], [7.535, 1.852, 23.127], [0.711, 3.136, 19.426], [2.282, 0.709, 23.547], [0.425, 8.655, 19.411], [4.035, 1.859, 23.127], [7.795, 1.946, 19.028], [0.748, 9.83, 13.914], [2.279, 5.963, 23.555], [0.532, 3.112, 21.548], [9.282, 8.402, 23.496], [7.29, 5.761, 18.096], [2.459, 2.072, 18.634], [4.133, 3.438, 19.225], [5.787, 0.709, 23.55], [1.752, 8.711, 15.093], [2.633, 0.094, 17.017], [3.885, 8.631, 18.417], [6.728, 0.484, 18.408], [9.466, 4.225, 19.857], [0.53, 5.638, 21.74], [4.03, 7.113, 23.124], [1.635, 1.87, 16.635], [9.283, 9.77, 22.018], [5.693, 5.436, 17.033], [7.624, 8.005, 19.378], [5.82, 4.207, 19.946], [7.659, 3.899, 19.089], [4.091, 5.488, 18.323], [9.28, 5.961, 23.557], [0.532, 1.855, 23.127], [5.784, 9.774, 22.022], [7.654, 9.16, 17.635], [5.782, 5.965, 23.554], [2.046, 9.91, 19.905], [5.599, 0.582, 16.665], [10.326, 2.839, 15.598], [7.535, 0.387, 21.729], [5.782, 3.151, 23.502], [9.283, 3.147, 23.51], [2.282, 9.776, 22.018], [2.279, 8.404, 23.49], [0.531, 8.364, 21.537], [7.533, 7.11, 23.126], [0.531, 0.391, 21.732], [9.282, 4.52, 22.035], [7.542, 3.11, 21.548], [5.778, 8.405, 23.496], [6.119, 9.743, 19.808], [4.033, 8.365, 21.538], [2.363, 4.208, 19.993], [0.447, 6.169, 17.899], [3.0, 7.191, 13.174], [0.855, 4.252, 17.839], [3.51, 0.137, 18.774], [5.858, 7.126, 19.744], [7.537, 8.359, 21.54], [4.031, 5.637, 21.741], [0.44, 7.336, 13.612], [4.036, 0.391, 21.734], [5.782, 4.525, 22.032], [2.284, 3.15, 23.502], [10.433, 1.781, 17.908], [8.439, 3.59, 17.108], [4.944, 1.537, 19.091], [0.53, 7.112, 23.124], [1.94, 6.403, 16.351], [3.922, 7.085, 19.663], [9.281, 0.704, 23.548], [9.192, 9.534, 19.904], [7.534, 5.637, 21.74], [2.279, 4.523, 22.031], [4.034, 3.112, 21.545], [4.932, 0.776, 14.285], [5.578, 3.517, 17.215], [1.781, 6.983, 19.356], [2.649, 5.076, 15.424], [7.864, 3.002, 14.39], [8.783, 4.743, 15.229], [6.752, 5.425, 15.148], [9.512, 7.079, 19.14], [1.273, 2.814, 13.731], [9.803, 6.298, 16.168], [6.16, 2.404, 15.255], [0.638, 8.324, 17.406], [9.706, 9.163, 15.147], [0.28, 7.648, 15.491], [8.277, 9.717, 16.012], [8.276, 2.906, 12.641], [2.864, 8.414, 16.605], [2.545, 3.331, 15.705], [5.192, 3.55, 14.054], [1.249, 0.992, 14.806]]}, "structure_after_r2SCAN": {"cell_angstrom": [10.5, 10.5, 29.0], "elements": "O O O O O Si Si O Si Si Si Si O O O O O O Si O O O Si O Si Si O Si Si O O O O O O Si O O O O Si O O O O Si Si Si O O O Si Si Si O O O O O O O Si O O O Si O O Si Si O O Hf Hf O Hf Hf O Hf O O O O O Hf O O O O Hf O O Hf Hf Hf Hf Hf O Hf O O Hf Hf O O O O O O O O Hf O O Hf O Hf O O O O O Hf O O Hf O O O O O Hf O O O O Hf O Hf O O O Hf O O O O Al O Sc O O Sc O Sc O O Al Al Al Sc O O O", "tags": "11100010101011010011110001001100010111001110101101010011110111000111000021212112221112111112212111112221211122222222222121111112212221112112122211111111111111111111", "positions_angstrom": [[6.948, 0.622, 9.644], [1.145, 7.93, 9.876], [7.917, 6.911, 12.512], [3.056, 2.138, 5.565], [9.836, 2.84, 7.858], [6.588, 8.017, 8.814], [8.91, 5.657, 12.103], [6.633, 6.939, 7.61], [2.702, 8.237, 9.541], [5.746, 5.693, 7.122], [5.752, 5.07, 13.949], [9.728, 3.36, 6.303], [4.962, 8.672, 15.391], [3.046, 1.94, 12.827], [7.892, 8.933, 8.66], [0.93, 10.344, 11.891], [4.562, 0.267, 6.732], [6.863, 2.815, 7.798], [6.443, 7.089, 11.894], [10.095, 2.053, 12.395], [7.267, 1.749, 12.024], [6.475, 7.298, 10.282], [1.737, 2.535, 6.398], [1.404, 1.349, 7.475], [3.181, 6.99, 6.978], [0.614, 6.42, 10.192], [0.522, 5.616, 8.807], [4.098, 9.515, 7.599], [9.774, 2.215, 16.558], [3.366, 9.77, 12.968], [2.936, 9.624, 8.75], [5.341, 8.984, 8.488], [10.031, 4.957, 6.428], [9.116, 10.423, 10.801], [1.696, 6.51, 6.577], [10.373, 0.856, 11.257], [3.598, 8.28, 10.847], [8.788, 0.936, 16.342], [3.284, 7.019, 8.612], [5.412, 4.876, 8.484], [4.123, 0.764, 12.841], [0.49, 1.657, 9.985], [5.663, 5.771, 12.502], [1.871, 3.975, 7.167], [4.663, 5.575, 15.115], [6.883, 3.196, 6.203], [1.834, 6.268, 12.897], [5.809, 9.99, 15.18], [3.531, 8.483, 6.476], [2.066, 4.875, 13.756], [0.426, 2.668, 5.443], [3.971, 8.344, 12.387], [5.512, 3.273, 8.598], [0.095, 1.511, 8.43], [9.673, 6.362, 10.86], [8.158, 4.309, 11.669], [1.618, 5.822, 11.345], [9.792, 5.118, 13.367], [6.562, 4.777, 6.073], [4.993, 0.662, 11.497], [7.318, 9.776, 14.693], [8.333, 10.33, 9.363], [9.449, 0.382, 8.332], [4.343, 6.039, 6.398], [8.344, 2.953, 5.595], [6.246, 1.479, 10.841], [5.598, 2.788, 10.123], [5.58, 8.327, 12.526], [0.892, 5.282, 7.268], [4.426, 1.811, 6.356], [4.299, 2.592, 7.779], [5.72, 2.302, 5.508], [8.121, 1.872, 22.874], [1.29, 3.072, 19.18], [2.868, 0.729, 23.293], [0.971, 8.67, 19.173], [4.621, 1.879, 22.873], [8.32, 1.954, 18.854], [1.111, 9.704, 13.737], [2.866, 5.982, 23.301], [1.118, 3.132, 21.294], [9.868, 8.422, 23.242], [7.796, 5.67, 17.788], [3.01, 2.012, 18.384], [4.688, 3.394, 18.974], [6.373, 0.728, 23.296], [2.132, 8.642, 14.983], [3.121, -0.006, 16.763], [4.452, 8.58, 18.16], [7.278, 0.498, 18.195], [10.076, 4.274, 19.603], [1.116, 5.657, 21.486], [4.616, 7.132, 22.871], [2.124, 1.735, 16.41], [9.869, 9.79, 21.764], [6.134, 5.411, 16.819], [8.151, 8.025, 19.154], [6.367, 4.191, 19.7], [8.232, 3.905, 18.912], [4.597, 5.477, 18.141], [9.866, 5.98, 23.304], [1.118, 1.875, 22.874], [6.37, 9.793, 21.768], [8.11, 9.122, 17.395], [6.368, 5.984, 23.3], [2.636, 9.892, 19.641], [5.95, 0.464, 16.544], [10.72, 2.831, 15.364], [8.121, 0.407, 21.476], [6.368, 3.17, 23.248], [9.869, 3.167, 23.256], [2.868, 9.796, 21.764], [2.865, 8.423, 23.237], [1.118, 8.383, 21.284], [8.119, 7.129, 22.873], [1.118, 0.41, 21.478], [9.868, 4.539, 21.781], [8.128, 3.13, 21.295], [6.365, 8.425, 23.243], [6.709, 9.731, 19.588], [4.619, 8.384, 21.285], [2.915, 4.166, 19.742], [0.9, 6.081, 17.79], [3.255, 7.072, 13.058], [1.372, 4.179, 17.602], [4.094, 0.088, 18.462], [6.418, 7.085, 19.501], [8.123, 8.379, 21.286], [4.617, 5.656, 21.488], [0.749, 7.304, 13.521], [4.622, 0.41, 21.48], [6.368, 4.544, 21.778], [2.87, 3.17, 23.248], [10.935, 1.718, 17.665], [8.959, 3.55, 16.973], [5.503, 1.506, 18.88], [1.117, 7.131, 22.87], [2.35, 6.31, 16.219], [4.469, 7.082, 19.441], [9.867, 0.724, 23.294], [9.766, 9.597, 19.65], [8.12, 5.656, 21.487], [2.866, 4.543, 21.777], [4.62, 3.132, 21.291], [5.13, 0.7, 14.193], [5.971, 3.471, 16.964], [2.322, 6.971, 19.114], [2.997, 4.958, 15.29], [8.157, 2.959, 14.372], [9.101, 4.753, 15.17], [7.085, 5.417, 14.916], [10.011, 7.088, 19.022], [1.431, 2.745, 13.586], [10.218, 6.241, 16.084], [6.419, 2.344, 15.105], [1.064, 8.255, 17.214], [10.074, 9.103, 14.994], [0.645, 7.62, 15.413], [8.656, 9.717, 15.786], [8.436, 2.858, 12.611], [3.313, 8.255, 16.406], [3.01, 3.213, 15.53], [5.517, 3.495, 13.866], [1.523, 0.885, 14.653]]}, "run_times": ["melt and quench of 2 cells with the learned potential PET-MAD, 64 runs (164 atoms): 2,060 to 5,225 s each on 4 vCPUs (AMD EPYC, Intel Xeon).", "r²SCAN relaxation, 128 runs (164 atoms): 98 to 963 s each on 16 vCPUs (AMD EPYC, Intel Xeon).", "HSE06 single point, 4 runs (164 atoms): 377 to 1,376 s each on 16 vCPUs (AMD EPYC, Intel Xeon)."]}